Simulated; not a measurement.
{"formula": "LiBO2", "space_group": "I-42d", "property": "point defect", "of": {"defect": "B vacancy"}, "method": {"name": "HSE06 supercell at one k-point, with the atoms held where r²SCAN left them after a search in PBEsol, and corrected for its size", "program": "VASP 6.6.1, with our DFT code for the band gap and the permittivities, and pydefect 0.10.1 for the correction", "known_error": "This sort of defect wasn't checked systematically, but donors' levels deeper than 0.1 eV were 0.3 eV from measured ones on average, and anion vacancies' 0.5 eV; it binds localised holes less deeply than our study in r²SCAN, by up to 2 eV in the widest gaps."}, "notes": ["Charges from +3 to −3 were calculated, in a supercell of 128 atoms whose images lie 10.6 Å apart. There, at one mean-value k-point, away from Γ, VASP relaxed 44 defect structures with PBEsol, and then, with r²SCAN, the best at each charge that the defect held. A relaxation stops, often at its first step in the second functional, once it is predicted to gain under 4 meV more in the first or 8 meV in the second, and that gain is counted. One that runs out of steps may have up to 50 meV left. The size correction (after Kumagai and Oba) uses a static permittivity of 6.5 to 9.9 by axis.", "At a charge of −1 or above, the vacancy's holes can bond the anions around it in many ways. So further starting structures brought those anions together, or moved one towards the empty site. The most promising new structures, if any, were also relaxed in r²SCAN, and count where it finds them clearly lower. A still lower one isn't ruled out.", "Only the nearest neighbours are listed, so longer bonds may be left out.", "The remaining notes are on the crystal's structure and ground state.", "The measured crystal that matches it was made under high pressure, and may be only metastable at normal pressure.", "The gap in r²SCAN is typically 20 to 30% too narrow, by our tests."], "caution": "Some of these results are doubtful; see the notes after them.", "values": {"host_band_gap_eV": 9.21, "stable_charges": [3, 2, 1, -1, -2, -3], "transition_levels": [{"charges": "+3/+2", "above_valence_band_eV": 0.98, "below_conduction_band_eV": 8.23}, {"charges": "+2/+1", "above_valence_band_eV": 1.4, "below_conduction_band_eV": 7.82}, {"charges": "+1/-1", "above_valence_band_eV": 2.28, "below_conduction_band_eV": 6.93}, {"charges": "-1/-2", "above_valence_band_eV": 2.92, "below_conduction_band_eV": 6.29}, {"charges": "-2/-3", "above_valence_band_eV": 3.33, "below_conduction_band_eV": 5.88}]}, "structure": {"cell": {"a": 4.177, "c": 6.535}, "sites": [["Li", "4a", 0, 0, 0], ["B", "4b", 0, 0, 0.5], ["O", "8d", 0.3412, 0.25, 0.125]], "relaxed_in": "r²SCAN", "starting_structure": "a measured one from the Crystallography Open Database"}, "ground_state": {"method": "r²SCAN", "program": "our DFT code", "energy_above_hull_meV_per_atom": 0, "magnetic_order": "none"}, "notes_on_the_results": {"notes": ["VASP then ran HSE06 on seven of the defect's structures and on the perfect cell, with the atoms held. Those are the states that were stable in r²SCAN or might become so, and the hybrid hasn't tested any other charge. The valence-band top is the perfect cell's highest level, moved by r²SCAN's step from its k-point to the true top, and the gap of 9.2 eV is HSE06's by our DFT code.", "A hybrid can put a charge's structures and spins in another order than r²SCAN does, and tends to favour bonds between anions. So any other one that r²SCAN had relaxed was to be repeated too, if by r²SCAN's differences of energy it would come within 0.2 eV of being stable in HSE06, or within 0.8 eV where it has more such bonds than r²SCAN's choice. That added four runs, at a charge of +2, 0, −1 and −2. For the charge of 0, a state with one more such bond and one unpaired electron lies 0.14 eV below the first one that HSE06 ran, and takes its place. r²SCAN had put it 0.13 eV above its own choice. For the charge of −1, a state with one more such bond and no unpaired electron lies 0.58 eV below the first one that HSE06 ran, and takes its place. r²SCAN had put it 0.09 eV above its own choice.", "As the Fermi level rises through the gap, the defect's charge goes from +3 to +2, then +1, then −1, then −2, then −3. (+3/+2) lies 0.98 eV above the valence-band top and 8.23 eV below the conduction-band bottom. (+2/+1) lies 1.40 eV above the valence-band top and 7.82 eV below the conduction-band bottom. (+1/−1) lies 2.28 eV above the valence-band top and 6.93 eV below the conduction-band bottom. It takes more than one electron at once (negative U), and there the charge 0 lies 0.18 eV higher. (−1/−2) lies 2.92 eV above the valence-band top and 6.29 eV below the conduction-band bottom. (−2/−3) lies 3.33 eV above the valence-band top and 5.88 eV below the conduction-band bottom.", "Counting from the valence-band top, the study from r²SCAN's energies, in the same gap, has (+3/+2) at 0.82 eV; (+2/+1) at 1.54 eV; (+1/0) at 2.04 eV; (0/−2) unsettled at 2.24 eV; (−2/−3) at 4.34 eV. That study's energy at a charge of −2 isn't plain r²SCAN's, whose self-interaction tends to spread a carrier. The trapped hole's energy is taken from its orbital, as calculated in the same structure without that carrier.", "At a charge of −3, one Li atom nearby moves 1.0 Å towards the site, and then has 3 O at 1.76 to 1.97 Å, while 3 other Li atoms move 1.0 Å towards the site. At a charge of −2, with one unpaired electron and 72% of the atoms' spin on one O, one Li atom nearby moves 1.5 Å towards the site, and then has 4 O at 1.71 to 2.00 Å. At a charge of −1, one Li atom nearby moves 1.5 Å towards the site, and then has 4 O at 1.79 to 2.00 Å, while one other Li atom moves 0.8 Å towards the site, and two O have formed a bond of 1.50 Å. At a charge of +1, one O atom nearby moves 1.4 Å, into the empty site, and then has 2 O at 1.43 to 1.48 Å. At a charge of +2, with one unpaired electron and 72% of the atoms' spin on one O, one O atom nearby moves 1.3 Å, into the empty site, and then has 2 O at 1.44 to 1.48 Å. At a charge of +3, one O atom nearby moves 1.1 Å towards the site, and then has 2 O at 1.38 to 1.46 Å, while one other O atom moves 1.1 Å towards the site, and 4 atoms have between them formed 3 O–O bonds of 1.38 to 1.46 Å.", "At a charge of +1, HSE06 leaves a force of 1.2 eV/Å, net of any in the perfect cell, on an atom, so that state might gain up to some tenths of an eV by relaxing. With self-interaction taken out, the study in r²SCAN traps a hole 4.34 eV from the valence-band top, at a charge of −2. Methods can differ by half an eV or more on such a carrier, even on one structure.", "In the study in r²SCAN, the last hole at a charge of +3 is bound hardly more deeply, if at all, than one that traps itself in the perfect crystal, which gains 0.89 eV with its self-interaction avoided. So it may belong or pass to the host, and that charge may not be stable. HSE06 often makes so wide a gap too narrow, by a few tenths of an eV or, in the widest, by over 2 eV, so levels may lie further from one edge or both than is given, and one just inside the true gap may be missed."]}, "run_times": {"this_property": ["Our DFT code, r²SCAN single point (8 atoms, 144 k-points): 5 s on 4 vCPUs (AMD EPYC).", "Our DFT code, HSE06 single point with band energies (8 atoms, 5×5×5 k-mesh, bands at 3 k-points): 12 s on 16 vCPUs (AMD EPYC).", "Our DFT code, r²SCAN single point with band energies (8 atoms, 7×7×7 k-mesh, bands at 4 k-points): 5 s on 4 vCPUs (AMD EPYC).", "Our DFT code, r²SCAN DFPT Γ-point phonons, permittivity and Born charges with their ground state (8 atoms, 144 k-points, further k-points of its own for the field's response): 16 s on 4 vCPUs (AMD EPYC).", "pydefect, finite-size charge corrections, 64 runs: 2 to 4 s each on 4 vCPUs, summing to 2.9 min.", "Its runs, timed or not, include those on the perfect crystal, and the semilocal search for the defect's structures."]}}